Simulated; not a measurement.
{"formula": "MgAgAs", "space_group": "Pnma", "property": "relaxed structure and formation energy", "method": {"name": "r²SCAN", "program": "dft", "known_error": "On compounds other than oxides and halides in our tests, it missed measured formation enthalpies by 0.06 eV per atom and volumes by 1.6% on average. Its competing phases and elements may have used any of our builds. Put on one zero, their energies agreed within 0.13 meV per atom in nine of ten, but about one magnetic run in fifty ended in another state."}, "notes": ["A learned potential took the relaxation's first steps, and DFT finished it. No distortion of lower symmetry was looked for, except any that an order of spins or orbitals brings, so the crystal may be unstable against one.", "The hull is built from a list of measured and predicted phases of these elements, in the same method. Most of those were relaxed by a learned potential and then loosely by DFT, which in a few left the potential's cell as it was.", "In our tests the cohesive energies of 22 transition metals missed by 0.4 eV per atom on average, and a compound carries its elements' errors in proportion.", "The formation energy is relative to hcp Mg, fcc Ag and black As (not its usual form)."], "caution": "Some of these results are doubtful; see the notes after them.", "structure": {"cell": {"a": 7.028, "b": 4.083, "c": 7.948}, "sites": [["Mg", "4c", 0.049, 0.25, 0.1785], ["Ag", "4c", 0.1221, 0.25, 0.5576], ["As", "4c", 0.2257, 0.25, 0.8745]], "relaxed_in": "r²SCAN", "before_relaxation": {"source": "a calculated one from the Open Quantum Materials Database", "space_group": "Pnma", "cell": {"a": 7.03, "b": 4.091, "c": 8.052}, "sites": [["Mg", "4c", 0.0517, 0.25, 0.1805], ["Ag", "4c", 0.1255, 0.25, 0.559], ["As", "4c", 0.2253, 0.25, 0.8742]]}}, "values": {"formation_energy_eV_per_atom": -0.348, "energy_above_hull_meV_per_atom": 100, "cohesive_energy_eV_per_atom": 2.83, "band_gap_eV": 0.0, "states_at_fermi_level_per_eV_per_atom": 0.007, "unenhanced_sommerfeld_coefficient_mJ_per_K2_per_mol_of_atoms": 0.017, "density_g_per_cm3": 6.03, "volume_Å3_per_atom": 19.01, "magnetic_order": "none", "dimensions_of_bonding": 3, "is_polar": false, "nearest_neighbours_Å": {"Ag–As": 2.62, "Mg–As": 2.72}, "neighbours": {"Mg": "5 As (1 at 2.72, 2 at 2.84 and 2 at 3.02 Å) and 5 Ag (1 at 3.06, 2 at 3.16 and 2 at 3.23 Å)", "Ag": "4 As (1 at 2.62, 2 at 2.73 and 1 at 2.84 Å), 2 Ag at 2.82 Å and 5 Mg (1 at 3.06, 2 at 3.16 and 2 at 3.23 Å) [AgAs₄ tetrahedron, angles 95 to 119°]", "As": "4 Ag (1 at 2.62, 2 at 2.73 and 1 at 2.84 Å) and 5 Mg (1 at 2.72, 2 at 2.84 and 2 at 3.02 Å)"}, "shortest_distances_of_other_pairs_Å": {"Mg–Mg": 3.56}, "lowest_mixture_of_other_formulas": [{"formula": "Mg3As2", "space_group": "Ia-3", "share_of_atoms": 0.5, "formation_energy_eV_per_atom": -0.794, "structure_is_from": "the Materials Project"}, {"formula": "Ag", "share_of_atoms": 0.333}, {"formula": "MgAs4", "space_group": "P4_12_12", "share_of_atoms": 0.167, "formation_energy_eV_per_atom": -0.305, "structure_is_from": "the Materials Project"}], "energy_above_that_mixture_meV_per_atom": 100}, "measured": ["Measured on MgAgAs (F-43m): volume 20.25 Å³/atom (diffraction)."], "notes_on_the_results": {"notes": ["The states at the Fermi level are averaged over about 0.1 eV. The mesh of k-points doesn't resolve so few, so they and the Sommerfeld coefficient are only rough.", "Through its 5 As, Mg shares edges with 6 Mg and 6 Ag, and corners with 8 Mg (Mg–As–Mg 134 to 140°) and 8 Ag. Through its 4 As, Ag shares edges with 6 Mg and 2 Ag, and corners with 8 Mg and 8 Ag (Ag–As–Ag 97 to 128°).", "Another structure of this formula, one built by analogy in space group P4/nmm, lies 3 meV per atom below the crystal, which counts as a tie, and has nearly the same volume.", "No lower state came from starting with parallel spins.", "Any gap is under 0.05 eV, as the valence and conduction bands touch or nearly do. They are at most 0.01 eV apart.", "Its bands, in r²SCAN, touch or overlap only slightly, and that functional can close a real gap."]}, "run_times": {"relaxation_and_ground_state": ["The learned potential PET-MAD, first guess at the structure, which DFT may not use (12 atoms): 15 s on 4 vCPUs (AMD EPYC).", "r²SCAN single point, 4 runs (12 atoms): from 15 s (144 k-points, light settings) to 28 s (144 k-points, spin-polarised, light settings) on 4 vCPUs (AMD EPYC), summing to 91 s.", "r²SCAN single point (12 atoms, 400 k-points): 14 s on 16 vCPUs (AMD EPYC).", "r²SCAN relaxation (12 atoms, 168 k-points, 5 steps): 13 s on 16 vCPUs (AMD EPYC).", "r²SCAN single point with band energies, 2 runs (12 atoms, 192 k-points): 14 s (bands at 185 k-points) and 28 s (bands at 547 k-points) on 16 vCPUs (AMD EPYC).", "r²SCAN single point with band energies, 2 runs (12 atoms, 192 k-points): 21 s (bands at 21 k-points) and 27 s (bands at 10 k-points) on 4 vCPUs.", "Together these used 29 vCPU-minutes."]}}